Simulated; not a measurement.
{"formula": "Y4AgSeS2", "space_group": "P2/m", "property": "relaxed structure and formation energy", "method": {"name": "r²SCAN", "program": "dft", "known_error": "On compounds other than oxides and halides in our tests, it missed measured formation enthalpies by 0.06 eV per atom and volumes by 1.6% on average. Its competing phases and elements may have used any of our builds. Put on one zero, their energies agreed within 0.13 meV per atom in nine of ten, but about one magnetic run in fifty ended in another state."}, "notes": ["A learned potential took the relaxation's first steps, and DFT finished it. No distortion of lower symmetry was looked for, except any that an order of spins or orbitals brings, so the crystal may be unstable against one.", "The hull is built from a list of measured and predicted phases of these elements, in the same method. Most of those were relaxed by a learned potential and then loosely by DFT, which in a few left the potential's cell as it was.", "In our tests the cohesive energies of 22 transition metals missed by 0.4 eV per atom on average, and a compound carries its elements' errors in proportion.", "The states at the Fermi level are averaged over about 0.1 eV.", "A label such as Y1 counts that element's sites, in the structure's order.", "The formation energy is relative to fcc Ag, hcp Y (ferromagnetic in r²SCAN, unlike the real metal; the moments lower that metal by about 40 meV per Y atom), trigonal Se and orthorhombic S₈.", "Our list of phases has no other structure of this formula, so none was compared."], "values": {"formation_energy_eV_per_atom": -1.67, "energy_above_hull_meV_per_atom": 54, "cohesive_energy_eV_per_atom": 5.14, "band_gap_eV": 0.0, "states_at_fermi_level_per_eV_per_atom": 0.61, "unenhanced_sommerfeld_coefficient_mJ_per_K2_per_mol_of_atoms": 1.45, "density_g_per_cm3": 5.47, "volume_Å3_per_atom": 23.01, "magnetic_order": "none", "dimensions_of_bonding": 3, "is_polar": false, "nearest_neighbours_Å": {"Y–S": 2.78, "Y–Se": 2.9, "Ag–Y": 2.91}, "neighbours": {"Ag": "6 Y at 2.91 Å [octahedron, angles 86 to 94°]", "Y1": "3 S at 2.78 Å, 2 Se at 2.91 Å and 1 Ag at 2.91 Å", "Y2": "3 S (2 at 2.78 and 1 at 2.80 Å), 1 Se at 2.90 Å and 2 Ag at 2.91 Å [YS₃Se, with angles of 91, 92 and 176°]", "Se": "6 Y (2 at 2.90 and 4 at 2.91 Å)", "S1": "6 Y (4 at 2.78 and 2 at 2.80 Å)", "S2": "6 Y at 2.78 Å"}, "shortest_distances_of_other_pairs_Å": {"Y–Y": 3.87, "Ag–Ag": 3.96}, "lowest_mixture_of_other_formulas": [{"formula": "Y4SeS3", "space_group": "P6_3/mmc", "share_of_atoms": 0.5, "formation_energy_eV_per_atom": -2.21, "structure_is_from": "Alexandria"}, {"formula": "YAg", "space_group": "Pm-3m", "share_of_atoms": 0.25, "formation_energy_eV_per_atom": -0.323, "structure_is_from": "the Materials Project"}, {"formula": "Y2SeS", "space_group": "R-3m", "share_of_atoms": 0.25, "formation_energy_eV_per_atom": -2.153, "structure_is_from": "Alexandria"}], "energy_above_that_mixture_meV_per_atom": 54}, "structure": {"cell": {"a": 6.952, "b": 3.964, "c": 7.056, "beta": 108.8}, "sites": [["Ag", "1a", 0, 0, 0], ["Y", "2m", 0.245, 0, 0.7337], ["Y", "2n", 0.2567, 0.5, 0.2656], ["Se", "1e", 0.5, 0.5, 0], ["S", "1f", 0, 0.5, 0.5], ["S", "1g", 0.5, 0, 0.5]], "relaxed_in": "r²SCAN", "before_relaxation": {"source": "a calculated one from the Alexandria database", "space_group": "P2/m", "cell": {"a": 6.963, "b": 3.964, "c": 7.095, "beta": 108.52}, "sites": [["Ag", "1a", 0, 0, 0], ["Y", "2m", 0.2457, 0, 0.7309], ["Y", "2n", 0.2605, 0.5, 0.2701], ["Se", "1e", 0.5, 0.5, 0], ["S", "1f", 0, 0.5, 0.5], ["S", "1g", 0.5, 0, 0.5]]}}, "notes_on_the_results": {"notes": ["Through its 2 Se and 3 S, Y1 shares edges with 8 Y, and corners with 9 Y (Y–S/Se–Y 92 to 180°). Through its 1 Se and 3 S, Y2 shares edges with 5 Y, and corners with 10 Y (Y–S/Se–Y 91 to 180°). That count leaves out Ag.", "No lower state came from starting with parallel or opposed spins."]}, "run_times": {"relaxation_and_ground_state": ["The learned potential PET-MAD, first guess at the structure, which DFT may not use (8 atoms): 13 s on 4 vCPUs (Intel Xeon).", "r²SCAN single point, 9 runs (8 atoms): from 8 s (168 k-points, light settings) to 60 s (168 k-points, spin-polarised, light settings) on 4 vCPUs (AMD EPYC), summing to 3.8 min.", "r²SCAN single point, 3 runs: from 10 s (8 atoms, 480 k-points) to 21 s (16 atoms, 100 k-points, spin-polarised, light settings) on 16 vCPUs (AMD EPYC), summing to 44 s.", "r²SCAN relaxation (8 atoms, 240 k-points, 5 steps): 13 s on 16 vCPUs (AMD EPYC).", "r²SCAN single point with band energies (8 atoms, 240 k-points, bands at 324 k-points): 14 s on 16 vCPUs (AMD EPYC).", "Together these used 35 vCPU-minutes."]}}